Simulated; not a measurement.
{"formula": "Bi2Te2O5(TeO3)2", "space_group": "P2_1/c", "property": "point defect", "of": {"defect": "Fe on Te's site", "site": ["Te", "4e", 0.0351, 0.1643, 0.2542]}, "method": {"name": "DD-RSH-CAM supercell at one k-point, with the atoms held where r²SCAN left them after a search in PBEsol, and corrected for its size", "program": "VASP 6.6.1, with our DFT code for the band gap and the permittivities, and pydefect 0.10.1 for the correction", "known_error": "Only four levels of V to Ni in semiconductors were checked, which were 0.5 eV from measured ones on average and up to 1.2."}, "notes": ["In our tests on nine oxides of Zn, Cd or main-group metals, DD-RSH-CAM's gap was always wider than the measured one, by 0.7 eV on average. So this gap may be too wide, and levels may lie nearer one edge or both than is given.", "The remaining notes are on the crystal's structure and ground state.", "Without spin–orbit coupling, the gap in r²SCAN of a compound of Pb, Bi or Po can be far wider than the real one, as it is in PbTe and Bi₂Te₃.", "With spin–orbit coupling a gap in r²SCAN is usually too narrow, so it needn't be nearer the real one than the gap without."], "caution": "Some of these results are doubtful; see the notes after them.", "structure": {"cell": {"a": 7.019, "b": 8.015, "c": 19.64, "beta": 105.76}, "sites": [["Bi", "4e", 0.143, 0.1183, 0.0778], ["Bi", "4e", 0.347, 0.6106, 0.915], ["Te", "4e", 0.0351, 0.1643, 0.2542], ["Te", "4e", 0.1827, 0.6431, 0.0722], ["Te", "4e", 0.3395, 0.1197, 0.926], ["Te", "4e", 0.4874, 0.0846, 0.7424], ["O", "4e", 0.0571, 0.6762, 0.9702], ["O", "4e", 0.0637, 0.6466, 0.3444], ["O", "4e", 0.0991, 0.0717, 0.958], ["O", "4e", 0.2062, 0.5226, 0.7666], ["O", "4e", 0.2077, 0.154, 0.7493], ["O", "4e", 0.2439, 0.169, 0.3925], ["O", "4e", 0.321, 0.6544, 0.5836], ["O", "4e", 0.3673, 0.519, 0.0373], ["O", "4e", 0.3856, 0.6033, 0.1885], ["O", "4e", 0.4616, 0.1724, 0.0218], ["O", "4e", 0.4765, 0.224, 0.6649]], "relaxed_in": "r²SCAN", "starting_structure": "a measured one from the Crystallography Open Database"}, "values": {"host_band_gap_eV": 4.83, "stable_charges": null, "transition_levels": [{"charges": "+4/+1", "above_valence_band_eV": null, "below_conduction_band_eV": null}, {"charges": "+1/-1", "above_valence_band_eV": null, "below_conduction_band_eV": null}, {"charges": "-1/-2", "above_valence_band_eV": null, "below_conduction_band_eV": null}]}, "ground_state": {"method": "r²SCAN", "program": "our DFT code", "energy_above_hull_meV_per_atom": 0, "magnetic_order": "none"}, "notes_on_the_results": {"notes": ["Charges from +4 to −4 were calculated, in a supercell of 136 atoms whose images lie 10.7 Å apart. There, at one mean-value k-point, away from Γ, VASP relaxed 51 defect structures with PBEsol, and then, with r²SCAN, the best at each charge that the defect held. A relaxation stops, often at its first step in the second functional, once it is predicted to gain under 4 meV more in the first or 8 meV in the second, and that gain is counted. One that runs out of steps may have up to 50 meV left. The size correction (after Kumagai and Oba) uses a static permittivity of 25 to 30 by axis. Of three sites it is on the one that is lowest at a charge of −2, by 0.12 and 0.14 eV in PBEsol. Its other charges were started only there, and on another site its levels may differ. Of the four sites that Te has, only three were calculated.", "VASP then ran DD-RSH-CAM on nine of the defect's structures and on the perfect cell, with the atoms held. Those are the states that were stable in r²SCAN or might become so, and the hybrid hasn't tested any other charge. The valence-band top is the perfect cell's highest level, moved by r²SCAN's step from its k-point to the true top, and the gap of 4.8 eV is DD-RSH-CAM's by our DFT code. These values leave out spin–orbit coupling, which narrows the ground state's gap by 0.27 eV. DD-RSH-CAM's share of exact exchange falls from 100% at short range to 20% at long range, which is the inverse of the crystal's electronic permittivity, and is half way between at 0.4 Å.", "As the Fermi level rises through the gap, the defect's charge seems to go from +4 to +1, then −1, then −2. (+4/+1) isn't settled, and came out 0.65 eV above the valence-band top and 4.18 eV below the conduction-band bottom. It takes more than one electron at once (negative U), and there the charge +3 lies 0.89 eV higher and +2 lies 2.40 eV higher. (+1/−1) isn't settled, and came out 0.99 eV above the valence-band top and 3.84 eV below the conduction-band bottom. It takes more than one electron at once (negative U), and there the charge 0 lies 0.43 eV higher. (−1/−2) isn't settled, and came out 2.92 eV above the valence-band top and 1.91 eV below the conduction-band bottom.", "Counting from the valence-band top, the study from r²SCAN's energies, in HSE06's gap of 4.1 eV, has (+4/0) at 0.93 eV; (0/−1) at 1.51 eV; (−1/−2) at 2.30 eV. That puts (+4/0) 3.14 eV, (0/−1) 2.56 eV and (−1/−2) 1.77 eV below HSE06's conduction-band bottom.", "At a charge of −2, with four unpaired electrons and 95% of the atoms' spin on one Fe, it has 3 O at 1.90 to 1.96 Å, where Te had 3 O at 1.88 to 1.91 Å, and lies 0.6 Å off the site. At a charge of −1, with five unpaired electrons and 89% of the atoms' spin on one Fe, it has 4 O at 1.82 to 2.19 Å, where Te had 3 O at 1.88 to 1.91 Å, and lies 0.5 Å off the site. At a charge of +1, with five unpaired electrons and 72% of the atoms' spin on one Fe, it has 5 O at 1.74 to 2.08 Å, where Te had 3 O at 1.88 to 1.91 Å, and lies 1.2 Å off the site, and 2 O atoms have moved 0.7 to 1.0 Å off their sites. At a charge of +4, with two unpaired electrons and 67% of the atoms' spin on one Fe, it has 4 O at 1.60 to 1.73 Å, where Te had 3 O at 1.88 to 1.91 Å, and lies 0.6 Å off the site, and 2 O atoms have moved 1.2 to 1.6 Å off their sites.", "At a charge of +4, DD-RSH-CAM leaves a force of 6.8 eV/Å, net of any in the perfect cell, on an atom, so that state might gain up to some tenths of an eV by relaxing.", "At a charge of −4 at least one starting structure didn't settle, or rearranged the whole cell, and is left out. Where Fe has a partly filled d or f shell, its levels are less sure, since its structures and spins are r²SCAN's, and a hybrid too can misplace such a shell. At a charge of +4 the host's own atoms have taken moments in the hybrid, which the runs without spin lack. That can make it far too stable, so these levels and energies can't be trusted.", "No charge more positive than +4 was calculated, though it may reach one, so a level may be missing. Only the nearest neighbours are listed, so longer bonds may be left out.", "The remaining notes are on the crystal's structure and ground state.", "The ground state's band edges weren't searched for again with spin–orbit coupling, so its gap with that may be too wide."]}, "run_times": {"this_property": ["Our DFT code, r²SCAN DFPT permittivity and Born charges with their ground state (68 atoms, 12 k-points, further k-points of its own for the field's response): 1.8 min on 16 vCPUs (AMD EPYC).", "Our DFT code, RPA@r²SCAN dielectric matrix at one q-point with its ground state (68 atoms, 2 k-points, 4,436 empty bands, 100 eV screening cutoff): 16 min on 16 vCPUs (AMD EPYC).", "Our DFT code, DD-RSH-CAM single point (68 atoms, 4 k-points): 4.4 min on 32 vCPUs (AMD EPYC).", "Our DFT code, DD-RSH-CAM's screened stand-in single point with band energies (68 atoms, 4 k-points, bands at 3 k-points): 8.0 min on 32 vCPUs (AMD EPYC).", "Our DFT code, r²SCAN single point (68 atoms, 12 k-points): 15 s on 16 vCPUs (AMD EPYC).", "Our DFT code, HSE06 single point with band energies (68 atoms, 4 k-points, bands at 3 k-points): 6.6 min on 32 vCPUs (AMD EPYC).", "Our DFT code, r²SCAN single point with band energies (68 atoms, 24 k-points, bands at 4 k-points): 29 s on 16 vCPUs (AMD EPYC).", "Our DFT code, r²SCAN DFPT Γ-point phonons, permittivity and Born charges with their ground state (68 atoms, 12 k-points, further k-points of its own for the field's response): 11 min on 16 vCPUs (AMD EPYC).", "Our DFT code, r²SCAN DFPT Γ-point phonons with their ground state (68 atoms, 40 k-points): 42 min on 16 vCPUs (AMD EPYC).", "pydefect, finite-size charge corrections, 63 runs: 2 to 5 s each on 4 vCPUs, summing to 3.2 min.", "Its runs, timed or not, include those on the perfect crystal, and the semilocal search for the defect's structures."]}}